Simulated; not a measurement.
{"formula": "Ba2SiSe4", "space_group": "P2_1/m", "property": "pair of antisites", "of": {"defect": "Ba and Si on each other's sites", "ends_as": "another defect, in which an exchanged atom lies far from the site that it was given", "charge": 0}, "method": {"name": "r²SCAN+rVV10 supercell, relaxed in a fixed cell", "program": "dft", "known_error": "It wasn't checked against measurement; in our tests larger cells changed it by up to 0.52 eV, and may change it by more where the two atoms aren't neighbours or leave their sites."}, "notes": ["Two nearby atoms of unlike elements, from among Ba and Si, were exchanged in a supercell of 84 atoms that repeats every 14.1 Å, and all atoms were relaxed in the fixed cell.", "Only the neutral defect was calculated, though in a crystal with a gap a charged one may cost less.", "An element's sites are numbered in the order in which the structure lists them.", "The remaining notes are on the crystal's structure and ground state.", "The gap in r²SCAN+rVV10 is typically 20 to 30% too narrow, by our tests."], "caution": "Some of these results are doubtful; see the notes after them.", "values": {"energy_to_exchange_two_nearby_atoms_eV": 5.3}, "structure": {"cell": {"a": 6.878, "b": 7.03, "c": 9.194, "beta": 109.24}, "sites": [["Ba", "2e", 0.2088, 0.25, 0.0415], ["Ba", "2e", 0.2956, 0.25, 0.5813], ["Si", "2e", 0.8007, 0.25, 0.2148], ["Se", "2e", 0.589, 0.25, 0.3595], ["Se", "2e", 0.6444, 0.25, 0.9534], ["Se", "4f", 0.0112, 0.5052, 0.277]], "relaxed_in": "r²SCAN+rVV10", "starting_structure": "a calculated one from the Materials Project"}, "ground_state": {"method": "r²SCAN+rVV10", "program": "dft", "energy_above_hull_meV_per_atom": 0, "magnetic_order": "none"}, "notes_on_the_results": {"notes": ["The cheapest pair is Ba1–Si (3.66 Å), whose exchange takes 5.30 eV.", "The exchanged Si ends 1.6 Å from the site that it was given, so the energy is that of what the swap turns into, and not of a plain pair of antisites. The distances that shorten by 0.4 Å or more, to under 3.6 Å, are 1 Ba–Se from 3.61 to 3.13 Å, 2 Se–Si from 3.42 to 2.23 Å, 1 Ba–Se from 4.83 to 3.33 Å, 1 Se–Si from 3.22 to 2.34 Å, 1 Se–Si from 3.35 to 2.35 Å, 1 Ba–Si from 4.80 to 3.59 Å and 7 more, which may include new bonds. In all, 1 Si, 2 Ba and 5 Se move by 0.6 to 1.6 Å.", "The crystal's gap in r²SCAN+rVV10 is 2.76 eV, and the swap leaves 2.0 empty states in it, about 2.3 eV above the valence band. Its filled levels lie up to about 0.2 eV above the valence band.", "A learned potential (PET-OMat) gave DFT its first guesses. It also pushed the atoms around this pair to look for other minima, and the lowest that it reached in that way led DFT to the form that counts. Also relaxed: Ba1–Si (3.66 Å) from its first guess, 0.13 eV higher; Ba2–Si (3.92 Å), 0.76 eV higher; Ba2–Si (4.14 Å), 1.16 eV higher. A further pair was relaxed only with that potential, which puts Ba1–Si (3.85 Å) higher, though it can misrank them.", "The remaining notes are on the crystal's structure and ground state.", "Learned potentials relaxed some other structures of this formula and put them higher, and DFT didn't calculate them, so one may still be lower."]}, "run_times": {"this_property": ["The learned potential PET-OMat, relaxations of a supercell with an antisite pair (84 atoms, 4 defect positions): 85 s on 16 vCPUs (AMD EPYC).", "r²SCAN+rVV10 relaxation in a fixed cell, 6 runs (84 atoms, 4 k-points): from 53 s (7 steps) to 3.5 min (10 steps) on 16 vCPUs, summing to 12 min.", "r²SCAN+rVV10 single point, 12 runs (84 atoms): from 60 s (8 k-points) to 2.4 min (4 k-points, spin-polarised) on 16 vCPUs (Intel Xeon), summing to 19 min.", "r²SCAN+rVV10 single point, 2 runs (14 atoms): 14 s (24 k-points) and 21 s (48 k-points) on 4 vCPUs (Intel Xeon 6975P-C).", "Together these used 8.7 vCPU-hours.", "Its runs, timed or not, include those on the perfect crystal."]}}